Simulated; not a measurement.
{"formula": "FeCo2Ge2", "space_group": "Pmma", "property": "magnetic ground state among collinear orders", "method": {"name": "r²SCAN", "program": "dft", "known_error": "On metals of V to Ni other than oxides and halides in our tests, it told rightly whether a magnet has a net moment or is an antiferromagnet in 82 of 96, made strong magnets' net moments 14% too large on average, and gave moments to 13 of 22 that have no magnetic order. Its competing phases and elements may have used one too. Put on one zero, their energies agreed within 0.13 meV per atom in nine of ten, but about one magnetic run in fifty ended in another state."}, "notes": ["The moments are spins alone, and a site's is that within a sphere whose radius is about 0.4 of its atom's shortest bond.", "A label such as Co1 counts that element's sites, in the structure's order.", "Moments that are too large can reverse the polarisation's sign, as they do in iron.", "r²SCAN puts the magnetic metals Cr, Fe and Co too low in energy beside many of their compounds, so one that has been made can seem unstable, most of all where that element is among its competing phases.", "In our tests r²SCAN made most magnetic metals' net moments too large, a few by over half. A weak moment can be several times too large, and even a large one may not be real."], "caution": "Some of these results are doubtful; see the notes after them.", "structure": {"cell": {"a": 4.974, "b": 3.788, "c": 6.719}, "sites": [["Fe", "2a", 0, 0, 0], ["Co", "2d", 0, 0.5, 0.5], ["Co", "2f", 0.25, 0.5, 0.165], ["Ge", "2e", 0.25, 0, 0.3828], ["Ge", "2f", 0.25, 0.5, 0.8044]], "relaxed_in": "r²SCAN", "starting_structure": "a calculated one from the Alexandria database"}, "values": {"magnetic_order": "ferromagnetic", "kind_of_order_is_decided_in_this_method": false, "net_moment_μB_per_formula_unit": 3.61, "magnetisation_T": 0.66, "site_moments_μB": {"Fe": 2.75, "Co1": 0.15, "Co2": 1.01, "Ge2": -0.07}, "spin_polarisation_at_fermi_level_percent": -46, "list_of_orders": [{"order": "parallel spins", "energy_meV_per_magnetic_atom": 0}, {"order": "spins opposed in none of the Fe–Fe pairs at 2.49 Å, none of the Co2–Fe pairs at 2.52 Å, none of the Co2–Co2 pairs at 3.33 Å and all at 5.14 Å", "energy_meV_per_magnetic_atom": 1.9}, {"order": "spins opposed in none of the Fe–Fe pairs at 2.49 Å, 1/4 of the Co2–Fe pairs at 2.52 Å, half of the Co2–Co2 pairs at 3.33 Å and none at 5.14 Å", "energy_meV_per_magnetic_atom": 25}, {"order": "spins opposed in all of the Fe–Fe pairs at 2.49 Å, half of the Co2–Fe pairs at 2.52 Å, all of the Co2–Co2 pairs at 3.33 Å and none at 5.14 Å", "energy_meV_per_magnetic_atom": 140}]}, "ground_state": {"method": "r²SCAN", "program": "dft", "energy_above_hull_meV_per_atom": 110}, "notes_on_the_results": {"notes": ["By their coarse meshes of k-points, the list's energies can be several meV off.", "The polarisation is averaged over about 0.1 eV, and is negative since it favours the minority spin.", "The magnetic order is undecided, since the lowest states are too close to rank with confidence. One of them has a net moment of 0.2 μB per formula unit, and the values are for another.", "This is the lowest state found from 20 collinear starts. The list's distances and energies, per magnetic atom, are from rougher runs with fewer k-points, on the structure relaxed from parallel spins. With the two compared states relaxed and with the full k-points, the best other state lies 1.8 meV per magnetic atom higher. The list leaves out further states, from +65 up. The atoms that count as magnetic here are all of the Fe and half of the Co."]}}